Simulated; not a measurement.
{"title": "O in place of P, by its depth in InP(110)", "sort": "surface segregation", "process": "epitaxy on InP from the vapour, or its doping, pretreatment or contamination", "equation": "O (deep) + P (shallow) → O (shallow) + P (deep)", "surface": "InP(110): unreconstructed, and the face of cleavage rather than the usual one of growth. It is clean.", "series": [{"series": "surface segregation, as the dopant changes (its sublattice: anion sites; crystal: InP; face: (110); cover: none)", "what_changes": "the dopant", "here": "O"}, {"series": "surface segregation, as the face changes (dopant: O; its sublattice: anion sites; crystal: InP; cover: none)", "what_changes": "the face", "here": "(110)"}, {"series": "surface segregation, as the crystal changes (dopant: O; its sublattice: anion sites; face: (110); cover: none)", "what_changes": "the crystal", "here": "InP"}], "method": {"slab": "The slab has 9 atomic layers, and was built at the bulk's r²SCAN+rVV10 lattice constants. Its lowest layer is held, as is the underside's ending of H. The top's reconstruction and cover were chosen, and weren't tested against others. The dopant was relaxed from the lattice's sites, and from those with four neighbours in the lattice also with one bond stretched. No other form, such as an interstitial, was searched for. For this record DFT relaxed all but the 24 held atoms of the slab's 120 (In₅₄P₅₃H₁₂O), in a periodic cell of 12.49 by 11.77 Å at 90° (1.47 nm²) that is 30 Å high.", "dft": "Plane-wave PAW DFT in our DFT code, with a cutoff of 540 eV (around which the plane waves fade out), a 2×2 mesh of k-points shifted from Γ by 0.5 and 0.5 of a step, Gaussian smearing of 0.02 eV and a dipole correction. Structures were converged on r²SCAN+rVV10's own forces, to 0.03 eV/Å unless a doubt says otherwise, by our optimiser, in which a learned potential only chooses the next point. Each energy is then a single point with a search for lower electronic states, magnetic ones included. The values in HSE06-D3(BJ), rev-vdW-DF2 and RPBE are such single points on r²SCAN+rVV10's structures, and not those methods' own minima or saddles. RPBE has no dispersion term, so can put a state that dispersion binds, as it does a large adsorbed molecule, far too high.", "search": "Each slab was relaxed by DFT from the built lattice, with no search for rebuilt forms, so a lower form may exist.", "warnings": "The optimiser's points go through the program's interface for dynamics, which can warn of a trajectory's energy whenever the search jumps to an unrelated structure. A real change of electronic state at a given structure shows against its single point, and is then listed as a doubt."}, "known_errors": ["This sort of step missed our check against measurements. Against 6 measured segregation enthalpies on Si(001) and Ge(001), r²SCAN+rVV10 was off by 0.29 eV on average (53% of their mean size), and too low in 4. On the same structures the error was 0.30 eV (53%) in HSE06-D3(BJ), 0.26 eV (47%) in rev-vdW-DF2, 0.28 eV (51%) in RPBE. Of 9 differences over 0.3 eV between those cases, r²SCAN+rVV10 had the right sign in 8, and was off by 0.39 eV (72%) on average. The references are all one laboratory's, from growth that may not have reached equilibrium, and no compound was checked.", "On our structures, mostly of non-metals, VASP's single points repeated 133 of r²SCAN+rVV10's barriers to 0.008 eV on average (1% of their mean size), and 159 reaction energies to 0.012 eV (1%). A finer k-mesh moved such values by under 0.01 eV on average (under 1%), and by 0.17 eV at most.", "Segregation energies can depend more on the k-mesh than that average, where the dopant gives a carrier. A dopant can also give its carrier to the surface's own states, and its energy then needn't have levelled off by the deep reference's layer.", "Energies are electronic ones, extrapolated to no smearing, with no zero-point, thermal or entropy terms and no spin–orbit coupling. They hold for this slab and coverage, and the slab's size wasn't varied for this case."], "values": [{"quantity": "segregation energy to the top atomic layer", "definition": "The neutral slab's energy with the O atom there, less that with it in the sixth atomic layer, so it's negative where the shallower site is favoured. There is one O atom to 147 Å² of the face, so neither state is the dilute bulk's.", "eV": {"r²SCAN+rVV10": -0.75, "HSE06-D3(BJ)": -0.9, "rev-vdW-DF2": -0.59, "RPBE": -0.63}, "agreement": "The slab's 3 methods with dispersion agree on the sign, and span 0.31 eV, or 41% of r²SCAN+rVV10's value. RPBE, without dispersion, has the same sign as r²SCAN+rVV10."}, {"quantity": "segregation energy to the second atomic layer", "definition": "As for the value before, at this site.", "eV": {"r²SCAN+rVV10": -0.21, "HSE06-D3(BJ)": -0.22, "rev-vdW-DF2": -0.19, "RPBE": -0.2}, "agreement": "The slab's 3 methods with dispersion agree on the sign, and span 0.03 eV, or 14% of r²SCAN+rVV10's value. RPBE, without dispersion, has the same sign as r²SCAN+rVV10."}, {"quantity": "segregation energy to the third atomic layer", "definition": "As for the value before, at this site.", "eV": {"r²SCAN+rVV10": 0.06, "HSE06-D3(BJ)": 0.05, "rev-vdW-DF2": 0.05, "RPBE": 0.05}, "agreement": "The slab's 3 methods with dispersion agree on the sign, and span 0.01 eV. RPBE, without dispersion, has the same sign as r²SCAN+rVV10."}, {"quantity": "segregation energy to the fourth atomic layer", "definition": "As for the value before, at this site.", "eV": {"r²SCAN+rVV10": -0.05, "HSE06-D3(BJ)": -0.04, "rev-vdW-DF2": -0.04, "RPBE": -0.04}, "agreement": "The slab's 3 methods with dispersion agree on the sign, and span 0.01 eV. RPBE, without dispersion, has the same sign as r²SCAN+rVV10."}], "states": {"about": "All of these are r²SCAN+rVV10's, unless a key names another method. An atom's number is its place in the cell, and a bonded neighbour is any atom within about 1.3 times the sum of the covalent radii, which at a saddle can be a mere contact. Atoms' moments are Hirshfeld's. A slab's gap and edges are those of the whole thin slab at its k-points, surface states and underside included, so they aren't the material's own. Those points omit Γ, so they can overstate even the slab's gap, and serve only to compare states. The dipole is the whole cell's, and is positive where its positive end is on top.", "each": [{"state": "O in the top atomic layer", "formula": "In₅₄P₅₃H₁₂O", "forms_relaxed_by_dft": 1, "bonded_neighbours_Å": {"O4": "In8 2.10, In16 2.12, In7 2.25"}, "bader_charges_e": {"O4": -1.26}, "moments_muB": {"cell": 1.0, "In7": 0.45, "P6": 0.16}, "gap_eV": {"r²SCAN+rVV10": 0.74, "HSE06-D3(BJ)": 1.0}, "band_edges_from_the_vacuum_eV": {"r²SCAN+rVV10": {"highest_filled": -4.75, "lowest_empty": -4.01}, "HSE06-D3(BJ)": {"highest_filled": -4.8, "lowest_empty": -3.8}}, "dipole_e_Å": 0.01, "positions_Å": "O4 2.20 4.42 23.39; In7 0.28 5.45 23.98; In8 4.11 5.29 23.48; In16 2.08 2.87 21.94"}, {"state": "O in the second atomic layer", "formula": "In₅₄P₅₃H₁₂O", "forms_relaxed_by_dft": 2, "bonded_neighbours_Å": {"O20": "In8 2.23, In32 2.28, In23 2.30, In22 2.30"}, "bader_charges_e": {"O20": -1.27}, "moments_muB": {"cell": 1.0}, "gap_eV": {"r²SCAN+rVV10": 0.21, "HSE06-D3(BJ)": 0.43}, "band_edges_from_the_vacuum_eV": {"r²SCAN+rVV10": {"highest_filled": -4.48, "lowest_empty": -4.27}, "HSE06-D3(BJ)": {"highest_filled": -4.49, "lowest_empty": -4.06}}, "dipole_e_Å": -0.07, "positions_Å": "In8 4.16 5.67 23.34; O20 4.16 7.26 21.78; In22 2.29 8.58 21.99; In23 6.03 8.58 21.99; In32 4.16 5.89 19.95"}, {"state": "O in the third atomic layer", "formula": "In₅₄P₅₃H₁₂O", "forms_relaxed_by_dft": 2, "bonded_neighbours_Å": {"O28": "In40 2.27, In32 2.30, In31 2.30, In16 2.31"}, "bader_charges_e": {"O28": -1.27}, "moments_muB": {"cell": 1.0}, "gap_eV": {"r²SCAN+rVV10": 0.2, "HSE06-D3(BJ)": 0.43}, "band_edges_from_the_vacuum_eV": {"r²SCAN+rVV10": {"highest_filled": -4.48, "lowest_empty": -4.28}, "HSE06-D3(BJ)": {"highest_filled": -4.49, "lowest_empty": -4.06}}, "dipole_e_Å": -0.02, "positions_Å": "In16 2.08 3.01 21.76; O28 2.08 4.31 19.85; In31 0.19 5.63 19.84; In32 3.97 5.63 19.84; In40 2.08 2.99 18.00"}, {"state": "O in the fourth atomic layer", "formula": "In₅₄P₅₃H₁₂O", "forms_relaxed_by_dft": 2, "bonded_neighbours_Å": {"O44": "In56 2.27, In32 2.28, In46 2.30, In47 2.30"}, "bader_charges_e": {"O44": -1.27}, "moments_muB": {"cell": 1.0}, "gap_eV": {"r²SCAN+rVV10": 0.2, "HSE06-D3(BJ)": 0.42}, "band_edges_from_the_vacuum_eV": {"r²SCAN+rVV10": {"highest_filled": -4.55, "lowest_empty": -4.36}, "HSE06-D3(BJ)": {"highest_filled": -4.55, "lowest_empty": -4.13}}, "dipole_e_Å": -0.07, "positions_Å": "In32 4.16 5.93 19.60; O44 4.16 7.27 17.75; In46 2.27 8.58 17.80; In47 6.05 8.58 17.80; In56 4.16 5.93 15.92"}, {"state": "O in the sixth atomic layer", "formula": "In₅₄P₅₃H₁₂O", "forms_relaxed_by_dft": 2, "bonded_neighbours_Å": {"O68": "In80 2.27, In56 2.28, In70 2.30, In71 2.30"}, "bader_charges_e": {"O68": -1.27}, "moments_muB": {"cell": 1.0}, "gap_eV": {"r²SCAN+rVV10": 0.21, "HSE06-D3(BJ)": 0.44}, "band_edges_from_the_vacuum_eV": {"r²SCAN+rVV10": {"highest_filled": -4.52, "lowest_empty": -4.32}, "HSE06-D3(BJ)": {"highest_filled": -4.54, "lowest_empty": -4.09}}, "dipole_e_Å": -0.06, "positions_Å": "In56 4.16 5.93 15.47; O68 4.16 7.25 13.61; In70 2.28 8.57 13.62; In71 6.05 8.57 13.62; In80 4.16 5.92 11.76"}]}, "run_times": ["r²SCAN+rVV10 relaxation in our DFT code, with the learned potential PET-MAD choosing the steps, 9 runs (120 atoms): 993 to 2,108 s each on 16 vCPUs (AMD EPYC, Intel Xeon).", "r²SCAN+rVV10 single point in our DFT code, with a search for lower electronic states, 9 runs (120 atoms): 290 to 1,670 s each on 16 vCPUs (AMD EPYC, Intel Xeon).", "rev-vdW-DF2 single point in our DFT code, with a search for lower electronic states, 5 runs (120 atoms): 282 to 610 s each on 16 vCPUs (AMD EPYC, Intel Xeon).", "RPBE single point in our DFT code, with a search for lower electronic states, 5 runs (120 atoms): 246 to 475 s each on 16 vCPUs (AMD EPYC, Intel Xeon).", "HSE06-D3(BJ) single point in our DFT code, with a search for lower electronic states, 5 runs (120 atoms): 30 to 36 s each on one H100."]}